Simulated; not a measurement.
{"formula": "Cs2CeAu2Se4", "space_group": "C2/m", "property": "Bader charges", "method": {"name": "r²SCAN+rVV10, with Bader's analysis of the density", "program": "our DFT code", "known_error": "In our tests on over 100 crystals, our DFT code's and VASP's mean charges of an element differed by 0.01 e in the median, and by about 0.3 e at most, in perchlorates, where our DFT code's match a calculation with all the electrons."}, "notes": ["Sites are numbered by element in the order of the structure's list, and are given only where an element's atoms differ by 0.05 e or more.", "A Bader charge is not an oxidation state: in a salt it's usually smaller, and in an alloy it also counts how the atoms share the space.", "Our own script averages the atoms' charges, and gives any maximum of the density on a bond between two like atoms of a non-metal or metalloid to those atoms.", "The values leave out spin–orbit coupling.", "The remaining notes are on the crystal's structure and ground state.", "r²SCAN leaves the 4f electron of trivalent Ce at the Fermi level, which can make an insulator a metal. A partly filled 4f shell has several states in r²SCAN, and a calculation can end in one that is up to 0.1 eV per atom above the lowest.", "The ground state's two gaps alone don't show whether spin–orbit coupling has inverted the bands.", "With spin–orbit coupling a gap in r²SCAN+rVV10 is usually too narrow, unless the bands are inverted, so it needn't be nearer the real one than the gap without."], "caution": "The crystal's structure or ground state is in some doubt; see the notes after the results.", "structure": {"cell": {"a": 15.678, "b": 4.318, "c": 8.293, "beta": 107.97}, "sites": [["Cs", "4i", 0.1387, 0, 0.5789], ["Ce", "2a", 0, 0, 0], ["Au", "4i", 0.3401, 0, 1.0109], ["Se", "4i", 0.1924, 0, 0.1701], ["Se", "4i", 0.5065, 0, 0.7632]], "relaxed_in": "r²SCAN+rVV10", "starting_structure": "a calculated one from the Alexandria database"}, "values": {"mean_charges_e": {"Cs": 0.77, "Ce": 1.83, "Au": -0.1, "Se": -0.79}, "charges_of_unlike_sites_e": {"Se1": -0.68, "Se2": -0.91}, "mean_basin_volumes_Å3": {"Cs": 36.8, "Ce": 19.3, "Au": 24.1, "Se": 31.5}}, "ground_state": {"method": "r²SCAN+rVV10", "program": "our DFT code", "energy_above_hull_meV_per_atom": 59, "magnetic_order": "none"}, "notes_on_the_results": {"notes": ["The remaining notes are on the crystal's structure and ground state.", "The crystal's relaxation moved far from the starting structure.", "In r²SCAN+rVV10, a gap as narrow as this crystal's is often half the real one, or less.", "Its Ce comes out tetravalent, with no moment, which is doubtful in a compound without N, O, F or Cl: in our tests Ce was trivalent in all 30 such compounds that had a gap and a measured structure, though most of their formulas ask for that. So the real crystal, if it exists, may have moments on Ce, and then a narrower gap or none, whatever the method's usual error."]}, "run_times": {"this_property": ["Our DFT code, r²SCAN+rVV10 single point with Bader charges (9 atoms, 160 k-points): 2.6 min on 4 vCPUs (Intel Xeon)."]}}